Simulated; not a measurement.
{"formula": "Tl2UTe2O8", "space_group": "P-1", "property": "spin–orbit splittings at the band edges", "method": {"name": "r²SCAN with spin–orbit coupling", "program": "dft", "known_error": "In our tests on 11 semiconductors with no atom heavier than tellurium, r²SCAN's split-off energies were typically 5% under the measured ones (in Carrier and Wei, arXiv:cond-mat/0403409), while its gaps are usually too narrow, and its spin splittings have had only one test against measurement (Sakano et al., arXiv:1205.3005)."}, "notes": ["The bands, and so the gap, were made self-consistent with spin–orbit coupling, with no atom moved.", "The crystal has an inversion, which with time reversal keeps every level twofold, so no band's spins are split.", "Coordinates of k are in the reciprocal axes of the conventional cell.", "The remaining notes are on the crystal's structure and ground state.", "Where empty 5f levels set the gap, that in r²SCAN can be far narrower than a hybrid functional's, and we haven't tested it against measurement.", "With spin–orbit coupling a gap in r²SCAN is usually too narrow, so it needn't be nearer the real one than the gap without."], "structure": {"cell": {"a": 7.519, "b": 8.006, "c": 9.091, "alpha": 92.62, "beta": 108.17, "gamma": 108.26}, "sites": [["Tl", "2i", 0.0343, 0.413, 0.182], ["Tl", "2i", 0.2891, 0.4329, 0.5954], ["U", "2i", 0.1138, 0.9383, 0.2136], ["Te", "2i", 0.3344, 0.9063, 0.6327], ["Te", "2i", 0.3934, 0.287, 0.9832], ["O", "2i", 0.0113, 0.0821, 0.2983], ["O", "2i", 0.1643, 0.7885, 0.4316], ["O", "2i", 0.1718, 0.1404, 0.0461], ["O", "2i", 0.1811, 0.2997, 0.8098], ["O", "2i", 0.2184, 0.8016, 0.1247], ["O", "2i", 0.284, 0.7128, 0.7385], ["O", "2i", 0.4223, 0.1094, 0.377], ["O", "2i", 0.4279, 0.493, 0.1145]], "relaxed_in": "r²SCAN", "starting_structure": "a measured one from the Crystallography Open Database"}, "values": {"r²SCAN_gap_without_the_coupling_eV": 1.98, "r²SCAN_gap_with_the_coupling_eV": 1.84, "valence_top_at": "near k = (0.3, −0.08, 0.03)", "conduction_bottom_at": "near k = (−0.17, 0.33, 0.17)", "valence_spin_splitting_meV": 0, "valence_spin_splitting_coefficient_α_eV_Å": 0, "conduction_spin_splitting_meV": 0, "conduction_spin_splitting_coefficient_α_eV_Å": 0}, "ground_state": {"method": "r²SCAN", "program": "dft", "energy_above_hull_meV_per_atom": 0, "magnetic_order": "none"}, "notes_on_the_results": {"notes": ["Without the coupling, neither edge is a threefold level that lies clear of the other bands, so no split-off energy is given."]}, "run_times": {"this_property": ["r²SCAN+SOC single point with band energies (26 atoms, 3×3×3 k-mesh, with a search for the band edges over many further k-points): 55 min on 16 vCPUs (AMD EPYC)."]}}